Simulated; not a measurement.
{"formula": "Sr2CaP2", "space_group": "Cmc2_1", "property": "electronic permittivity and Born charges", "method": {"name": "HSE06 perturbation theory, with the ions held, on the structure from r²SCAN+rVV10", "program": "dft", "known_error": "In our tests of HSE06 on 19 crystals without moments, the electronic permittivity was typically 2% from the measured one, and at worst 35% too low."}, "notes": ["The indices and the reflectance, at normal incidence, hold well below the gap and above the vibrations, and the polarisability is by Clausius and Mossotti's relation. A single permittivity is a mean over directions, and the single index and the reflectance follow from the mean electronic permittivity. The principal indices are listed lowest first, and the birefringence is their spread.", "Tensors have x along a and y in the plane of a and b, and a Born tensor is that of the atom at its site's listed position, with a row for each direction of the field. An element's sites are numbered in the structure's order.", "The structure's stability wasn't tested in HSE06.", "The remaining notes are on the crystal's structure and ground state.", "The gap in r²SCAN+rVV10 is typically 20 to 30% too narrow, by our tests."], "caution": "Some of these results are doubtful; see the notes after them.", "values": {"electronic_permittivity": 6.19, "refractive_index": 2.49, "principal_refractive_indices": [2.476, 2.489, 2.498], "birefringence": 0.022, "reflectance_below_the_gap": 0.182, "electronic_polarisability_Å3_per_formula_unit": 22.5, "electronic_permittivity_tensor": [[6.19, 0, 0], [0, 6.13, 0], [0, 0, 6.24]], "born_charges_e": [{"site": "Sr1", "mean": 2.15, "tensor": [[2.32, 0, 0], [0, 1.77, -0.12], [0, -0.1, 2.37]]}, {"site": "Sr2", "mean": 2.29, "tensor": [[2.33, 0, 0], [0, 2.56, -0.3], [0, -0.31, 1.99]]}, {"site": "Ca", "mean": 1.69, "tensor": [[1.67, 0, 0], [0, 1.68, 0.01], [0, -0.05, 1.72]]}, {"site": "P1", "mean": -3.02, "tensor": [[-3.08, 0, 0], [0, -3.15, -0.15], [0, -0.12, -2.84]]}, {"site": "P2", "mean": -3.12, "tensor": [[-3.24, 0, 0], [0, -2.86, 0.42], [0, 0.16, -3.24]]}]}, "structure": {"cell": {"a": 4.49, "b": 17.116, "c": 7.728}, "sites": [["Sr", "4a", 0, 0.0436, 0], ["Sr", "4a", 0, 0.2034, 0.3419], ["Ca", "4a", 0, 0.4033, 0.1477], ["P", "4a", 0, 0.1792, 0.7453], ["P", "4a", 0, 0.4407, 0.7902]], "relaxed_in": "r²SCAN+rVV10", "starting_structure": "a calculated one, made by putting other elements into a structure from the Materials Project or the Crystallography Open Database and relaxing it with the learned potential PET-OMat"}, "ground_state": {"method": "r²SCAN+rVV10", "program": "dft", "energy_above_hull_meV_per_atom": 23, "magnetic_order": "none"}, "notes_on_the_results": {"notes": ["Those differ slightly, which adds to the error of any difference between the runs, and can by itself fail a check.", "The field's k-mesh was a little too coarse. So HSE06's response is corrected by two thirds of the change that r²SCAN shows from that mesh to a converged one, since HSE06's electronic permittivity changed by about that share in our tests. Uncorrected, the mean electronic permittivity is 6.07."]}, "run_times": {"this_property": ["HSE06 single point (10 atoms, 20 k-points): 16 s on 16 vCPUs (AMD EPYC).", "HSE06 DFPT permittivity and Born charges with their ground state (10 atoms, 20 k-points): 12 min on 16 vCPUs (AMD EPYC).", "r²SCAN DFPT permittivity and Born charges with their ground state (10 atoms, 20 k-points): 95 s on 4 vCPUs (AMD EPYC).", "r²SCAN DFPT permittivity and Born charges with their ground state (10 atoms, 48 k-points, 384-point k-mesh for the density and further k-points of its own for the field's response): 58 s on 16 vCPUs (AMD EPYC).", "Together these used 3.5 vCPU-hours."]}}